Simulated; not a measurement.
{"formula": "K3HgF6", "space_group": "P2_1/c", "property": "magnetic ground state among collinear orders", "method": {"name": "r²SCAN", "program": "dft", "known_error": "On insulators without a U in our tests, it told rightly whether a magnet has a net moment or is an antiferromagnet in 124 of 135, missed measured ordered moments by 0.4 μB on average, and gave an order to 9 of 22 that really have none. Its competing phases and elements may have used any of our builds. Put on one zero, their energies agreed within 0.13 meV per atom in nine of ten, but about one magnetic run in fifty ended in another state."}, "notes": ["The moments are spins alone, and a site's is that within a sphere whose radius is about 0.4 of its atom's shortest bond.", "A label such as F1 counts that element's sites, in the structure's order.", "The values with spin–orbit coupling rest on a further run, with no atom moved and the spins started along c. All the others leave it out."], "caution": "Some of these results are doubtful; see the notes after them.", "structure": {"cell": {"a": 6.287, "b": 6.658, "c": 10.574, "beta": 124.18}, "sites": [["K", "2a", 0, 0, 0], ["K", "4e", 0.2145, 0.0584, 0.7419], ["Hg", "2d", 0.5, 0, 0.5], ["F", "4e", 0.1898, 0.1764, 0.4618], ["F", "4e", 0.2195, 0.7239, 0.4108], ["F", "4e", 0.4023, 0.0667, 0.2802]], "relaxed_in": "r²SCAN", "starting_structure": "a calculated one from the Alexandria database"}, "values": {"magnetic_order": "ferromagnetic", "kind_of_order_is_decided_in_this_method": false, "net_moment_μB_per_formula_unit": 1.0, "magnetisation_T": 0.064, "site_moments_μB": {"Hg": 0.34, "F1": 0.16, "F3": 0.17}, "with_spin_orbit": {"sizes_of_spin_moments_μB": {"Hg": 0.34, "F": {"from": 0.01, "to": 0.16}}, "net_spin_moment_μB_per_formula_unit": 0.97}, "without_it_on_the_same_k_points": {"sizes_of_spin_moments_μB": {"Hg": 0.34, "F": {"from": 0.01, "to": 0.17}}, "net_spin_moment_μB_per_formula_unit": 1.0}, "list_of_orders": [{"order": "spins opposed in none of the Hg–Hg pairs at 6.25 Å, all at 6.29 Å and none at 6.66 Å", "energy_meV_per_magnetic_atom": -0.2}, {"order": "spins opposed in half of the Hg–Hg pairs at 6.25 Å, none at 6.29 Å and all at 6.66 Å", "energy_meV_per_magnetic_atom": -0.1}, {"order": "spins opposed in half of the Hg–Hg pairs at 6.25 Å, all at 6.29 Å and none at 6.66 Å", "energy_meV_per_magnetic_atom": 0.0}, {"order": "parallel spins", "energy_meV_per_magnetic_atom": 0}, {"order": "spins opposed in all of the Hg–Hg pairs at 6.25 Å, all at 6.29 Å and none at 6.66 Å", "energy_meV_per_magnetic_atom": 0.0}]}, "ground_state": {"method": "r²SCAN", "program": "dft", "energy_above_hull_meV_per_atom": 2}, "notes_on_the_results": {"notes": ["By their coarse meshes of k-points, the list's energies can be several meV off.", "The lowest orders that were compared lie within 1 meV per magnetic atom of each other, so in this method the crystal would order only below about 10 K, if at all, unless other pairs of spins couple more strongly.", "The magnetic order is undecided, since the lowest states are too close to rank with confidence. One of them has opposed spins and no net moment, and the values are for another.", "No state is clearly lower than this one, of those found from nine collinear starts. The list's distances and energies, per Hg, are from rougher runs with fewer k-points, on the structure relaxed from parallel spins. With the full k-points, and relaxed only where that promised a gain, the best other state lies 0.2 meV per Hg lower. That is so slight that parallel spins are shown by convention. The gap depends on the order: in r²SCAN and on the same k-points, another state, with opposed spins and no net moment, has a gap that is 0.10 eV wider. The list leaves out further states, from +0.1 up.", "In r²SCAN, a gap as narrow as this crystal's is often half the real one, or less."]}}